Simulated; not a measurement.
{"material": "amorphous Si₀.₉Ta₀.₁O₁.₂₅N₀.₅₃ on 4H-SiC", "family": "amorphous insulators on GaN and silicon carbide", "design": {"channel": "4H-SiC", "host": "Si", "guest": "Ta", "share": 0.1, "nitrogen": 0.3}, "what": "one periodic stack of amorphous Si₀.₉Ta₀.₁O₁.₂₅N₀.₅₃ and 4H-SiC(0001), with two interfaces", "formula": "Ta4C120H24N24O58Si156", "method": "Quenched from the melt with the learned potential PET-MAD, and partly relaxed in r²SCAN with the channel's inner planes held. The barriers use this stack's line-up, HSE06 edges for the channel, and dielectric-dependent PBE0 edges for the vibrating glass. The channel is two mirrored halves, whose backs are capped with hydrogen and face each other across a gap.", "check_against_measurements": {"summary": "Barriers for holes were compared with 18 photoemission values from three groups, mostly of simple oxides on GaN. A change of insulator within one group's values was 0.63 eV off, against 1.03 eV for predicting no change, but among the metal oxides alone it was hardly better than predicting no change. Barriers for electrons failed the same check (1.6 eV off, no better than no change), and oxynitrides, the interface's own dipole and the other properties are unchecked.", "properties": {"barrier for holes": {"bar": "missed, with an error in a change of 0.63 eV, where 0.5 was allowed and predicting no change gives 1.03", "least_change_taken_as_resolved": "0.65 eV"}}, "failed": {"barrier for electrons": "an error in a change of 1.63 eV, against a bar of 0.50 and 1.60 for predicting no change"}}, "known_limit": "Against 12 measured cases on GaN and SiC, ten of this method's conduction edges were within about 0.8 eV, as often high as low. MgO's was about 3 eV too low, and that of an oxide of Al and Ti 1.5 eV too high. So a change in the barrier for electrons between insulators was no better than predicting none.", "caveats": ["By our own rule, a cell is partly crystallised if its cations' strongest Bragg peak is over half a perfect crystal's. Glassy ones have 0.15 to 0.4 of it, and some lie between.", "The hybrid's gaps of these glasses can miss those of real films by about 2 eV either way. Silica's is 9.9 eV against a measured 8.9 (Afanas'ev and Stesmans, 2000), and MgO's barriers on GaN are 2.3 eV for holes and 0.1 for electrons, against a measured 1.2 and 2.8 (Supardan and colleagues, 2019)."], "against_photoemission": "This very pair wasn't compared. In the check's SiO₂ on 4H-SiC, the insulator's conduction edge over the channel's valence edge is 0.13 eV above one group's measured value, and the barrier for holes is 0.88 eV above one group's measured value. Nitrogen moves the valence edge, and this design may miss by another amount.", "quench_ps": 13.8, "partly_crystallised": false, "strongest_bragg_peak_of_the_cations": 0.185, "barriers_ev": {"electrons": 1.655, "holes": 1.732}, "r2scan_gap_at_one_k_point_ev": 2.155, "largest_force_left_ev_angstrom": 0.096, "structure_from_learned_potential": {"lattice_angstrom": [[9.228, 5.328, 0.0], [-9.228, 5.328, 0.0], [0.0, 0.0, 45.081]], "sites_fractional": [["Si", 0.9942, 0.4932, 0.6094], ["Si", 0.1712, 0.8392, 0.6071], ["Si", 0.0072, 0.0074, 0.6074], ["Si", 0.1783, 0.3472, 0.6123], ["Si", 0.34, 0.6767, 0.6074], ["Si", 0.3397, 0.1717, 0.6076], ["Si", 0.5088, 0.5002, 0.6071], ["Si", 0.6672, 0.8323, 0.6076], ["Si", 0.509, 0.006, 0.6061], ["Si", 0.6692, 0.3355, 0.6062], ["Si", 0.8397, 0.6735, 0.6078], ["Si", 0.8483, 0.1704, 0.6101], ["C", 0.1658, 0.6664, 0.5959], ["C", 0.3389, 0.0043, 0.5939], ["C", 0.1737, 0.1767, 0.5954], ["C", 0.3416, 0.5071, 0.5959], ["C", 0.5051, 0.838, 0.5925], ["C", 0.5032, 0.3337, 0.592], ["C", 0.6714, 0.6686, 0.5938], ["C", 0.8362, 0.0006, 0.5949], ["C", 0.679, 0.1725, 0.5945], ["C", 0.8354, 0.504, 0.5941], ["C", 0.0051, 0.8395, 0.5931], ["C", 0.0094, 0.3374, 0.5946], ["Si", 0.1658, 0.6659, 0.5527], ["Si", 0.334, 0.0009, 0.5519], ["Si", 0.1678, 0.1693, 0.5527], ["Si", 0.3338, 0.5003, 0.5528], ["Si", 0.5008, 0.8339, 0.5514], ["Si", 0.5002, 0.3331, 0.5511], ["Si", 0.6675, 0.6668, 0.5519], ["Si", 0.8336, 0.0003, 0.5525], ["Si", 0.6698, 0.1679, 0.5522], ["Si", 0.8337, 0.5008, 0.5521], ["Si", 0.0005, 0.8345, 0.5517], ["Si", 0.0021, 0.3339, 0.5528], ["C", 0.1667, 0.5, 0.5382], ["C", 0.3333, 0.8333, 0.5382], ["C", 0.1667, 1.0, 0.5382], ["C", 0.3333, 0.3333, 0.5382], ["C", 0.5, 0.6667, 0.5382], ["C", 0.5, 0.1667, 0.5382], ["C", 0.6667, 0.5, 0.5382], ["C", 0.8333, 0.8333, 0.5382], ["C", 0.6667, 1.0, 0.5382], ["C", 0.8333, 0.3333, 0.5382], ["C", 0.0, 0.6667, 0.5382], ["C", 0.0, 0.1667, 0.5382], ["Si", 0.1667, 0.5, 0.4962], ["Si", 0.3333, 0.8333, 0.4962], ["Si", 0.1667, 1.0, 0.4962], ["Si", 0.3333, 0.3333, 0.4962], ["Si", 0.5, 0.6667, 0.4962], ["Si", 0.5, 0.1667, 0.4962], ["Si", 0.6667, 0.5, 0.4962], ["Si", 0.8333, 0.8333, 0.4962], ["Si", 0.6667, 1.0, 0.4962], ["Si", 0.8333, 0.3333, 0.4962], ["Si", 0.0, 0.6667, 0.4962], ["Si", 0.0, 0.1667, 0.4962], ["C", 0.1667, 0.6667, 0.4822], ["C", 0.3333, 0.0, 0.4822], ["C", 0.1667, 0.1667, 0.4822], ["C", 0.3333, 0.5, 0.4822], ["C", 0.5, 0.8333, 0.4822], ["C", 0.5, 0.3333, 0.4822], ["C", 0.6667, 0.6667, 0.4822], ["C", 0.8333, 0.0, 0.4822], ["C", 0.6667, 0.1667, 0.4822], ["C", 0.8333, 0.5, 0.4822], ["C", 0.0, 0.8333, 0.4822], ["C", 0.0, 0.3333, 0.4822], ["Si", 0.1667, 0.6667, 0.4403], ["Si", 0.3333, 0.0, 0.4403], ["Si", 0.1667, 0.1667, 0.4403], ["Si", 0.3333, 0.5, 0.4403], ["Si", 0.5, 0.8333, 0.4403], ["Si", 0.5, 0.3333, 0.4403], ["Si", 0.6667, 0.6667, 0.4403], ["Si", 0.8333, 0.0, 0.4403], ["Si", 0.6667, 0.1667, 0.4403], ["Si", 0.8333, 0.5, 0.4403], ["Si", 0.0, 0.8333, 0.4403], ["Si", 0.0, 0.3333, 0.4403], ["C", 1.0, 0.5, 0.4265], ["C", 0.1667, 0.8333, 0.4265], ["C", 0.0, 0.0, 0.4265], ["C", 0.1667, 0.3333, 0.4265], ["C", 0.3333, 0.6667, 0.4265], ["C", 0.3333, 0.1667, 0.4265], ["C", 0.5, 0.5, 0.4265], ["C", 0.6667, 0.8333, 0.4265], ["C", 0.5, 1.0, 0.4265], ["C", 0.6667, 0.3333, 0.4265], ["C", 0.8333, 0.6667, 0.4265], ["C", 0.8333, 0.1667, 0.4265], ["Si", 1.0, 0.5, 0.3845], ["Si", 0.1667, 0.8333, 0.3845], ["Si", 0.0, 0.0, 0.3845], ["Si", 0.1667, 0.3333, 0.3845], ["Si", 0.3333, 0.6667, 0.3845], ["Si", 0.3333, 0.1667, 0.3845], ["Si", 0.5, 0.5, 0.3845], ["Si", 0.6667, 0.8333, 0.3845], ["Si", 0.5, 1.0, 0.3845], ["Si", 0.6667, 0.3333, 0.3845], ["Si", 0.8333, 0.6667, 0.3845], ["Si", 0.8333, 0.1667, 0.3845], ["C", 0.1667, 0.6667, 0.3705], ["C", 0.3333, 0.0, 0.3705], ["C", 0.1667, 0.1667, 0.3705], ["C", 0.3333, 0.5, 0.3705], ["C", 0.5, 0.8333, 0.3705], ["C", 0.5, 0.3333, 0.3705], ["C", 0.6667, 0.6667, 0.3705], ["C", 0.8333, 0.0, 0.3705], ["C", 0.6667, 0.1667, 0.3705], ["C", 0.8333, 0.5, 0.3705], ["C", 0.0, 0.8333, 0.3705], ["C", 0.0, 0.3333, 0.3705], ["H", 0.1667, 0.6667, 0.3468], ["H", 0.3333, 0.0, 0.3468], ["H", 0.1667, 0.1667, 0.3468], ["H", 0.3333, 0.5, 0.3468], ["H", 0.5, 0.8333, 0.3468], ["H", 0.5, 0.3333, 0.3468], ["H", 0.6667, 0.6667, 0.3468], ["H", 0.8333, 0.0, 0.3468], ["H", 0.6667, 0.1667, 0.3468], ["H", 0.8333, 0.5, 0.3468], ["H", 0.0, 0.8333, 0.3468], ["H", 0.0, 0.3333, 0.3468], ["Si", 0.9861, 0.4962, 0.9964], ["Si", 0.1624, 0.8397, 0.9986], ["Si", 0.9948, 0.9977, 0.9998], ["Si", 0.1639, 0.3393, 0.9998], ["Si", 0.3258, 0.669, 0.0029], ["Si", 0.3291, 0.1702, 0.999], ["Si", 0.4928, 0.5054, 0.0011], ["Si", 0.6647, 0.8338, 0.0014], ["Si", 0.4948, 0.9974, 0.0009], ["Si", 0.6527, 0.3235, 0.9985], ["Si", 0.8275, 0.6646, 0.0019], ["Si", 0.8274, 0.1638, 0.0007], ["C", 0.1549, 0.6671, 0.0125], ["C", 0.3301, 0.0035, 0.0139], ["C", 0.1614, 0.1681, 0.0126], ["C", 0.3271, 0.5019, 0.0158], ["C", 0.4977, 0.8333, 0.0151], ["C", 0.4942, 0.3356, 0.0127], ["C", 0.6617, 0.6663, 0.0151], ["C", 0.8315, 0.0008, 0.0143], ["C", 0.6612, 0.1638, 0.0145], ["C", 0.8228, 0.494, 0.0129], ["C", 0.9966, 0.8335, 0.0145], ["C", 0.9948, 0.3346, 0.0127], ["Si", 0.1632, 0.6664, 0.0552], ["Si", 0.3326, 0.0007, 0.0557], ["Si", 0.1656, 0.1667, 0.0554], ["Si", 0.3323, 0.5002, 0.0567], ["Si", 0.5001, 0.8335, 0.0565], ["Si", 0.4994, 0.3335, 0.0554], ["Si", 0.6656, 0.6664, 0.0565], ["Si", 0.8335, 0.0004, 0.0561], ["Si", 0.6657, 0.1663, 0.056], ["Si", 0.8318, 0.4984, 0.0553], ["Si", 0.0003, 0.8335, 0.056], ["Si", 0.9995, 0.3343, 0.0552], ["C", 0.1667, 0.5, 0.0697], ["C", 0.3333, 0.8333, 0.0697], ["C", 0.1667, 1.0, 0.0697], ["C", 0.3333, 0.3333, 0.0697], ["C", 0.5, 0.6667, 0.0697], ["C", 0.5, 0.1667, 0.0697], ["C", 0.6667, 0.5, 0.0697], ["C", 0.8333, 0.8333, 0.0697], ["C", 0.6667, 1.0, 0.0697], ["C", 0.8333, 0.3333, 0.0697], ["C", 0.0, 0.6667, 0.0697], ["C", 0.0, 0.1667, 0.0697], ["Si", 0.1667, 0.5, 0.1117], ["Si", 0.3333, 0.8333, 0.1117], ["Si", 0.1667, 1.0, 0.1117], ["Si", 0.3333, 0.3333, 0.1117], ["Si", 0.5, 0.6667, 0.1117], ["Si", 0.5, 0.1667, 0.1117], ["Si", 0.6667, 0.5, 0.1117], ["Si", 0.8333, 0.8333, 0.1117], ["Si", 0.6667, 1.0, 0.1117], ["Si", 0.8333, 0.3333, 0.1117], ["Si", 0.0, 0.6667, 0.1117], ["Si", 0.0, 0.1667, 0.1117], ["C", 0.1667, 0.6667, 0.1257], ["C", 0.3333, 0.0, 0.1257], ["C", 0.1667, 0.1667, 0.1257], ["C", 0.3333, 0.5, 0.1257], ["C", 0.5, 0.8333, 0.1257], ["C", 0.5, 0.3333, 0.1257], ["C", 0.6667, 0.6667, 0.1257], ["C", 0.8333, 0.0, 0.1257], ["C", 0.6667, 0.1667, 0.1257], ["C", 0.8333, 0.5, 0.1257], ["C", 0.0, 0.8333, 0.1257], ["C", 0.0, 0.3333, 0.1257], ["Si", 0.1667, 0.6667, 0.1676], ["Si", 0.3333, 0.0, 0.1676], ["Si", 0.1667, 0.1667, 0.1676], ["Si", 0.3333, 0.5, 0.1676], ["Si", 0.5, 0.8333, 0.1676], ["Si", 0.5, 0.3333, 0.1676], ["Si", 0.6667, 0.6667, 0.1676], ["Si", 0.8333, 0.0, 0.1676], ["Si", 0.6667, 0.1667, 0.1676], ["Si", 0.8333, 0.5, 0.1676], ["Si", 0.0, 0.8333, 0.1676], ["Si", 0.0, 0.3333, 0.1676], ["C", 1.0, 0.5, 0.1814], ["C", 0.1667, 0.8333, 0.1814], ["C", 0.0, 0.0, 0.1814], ["C", 0.1667, 0.3333, 0.1814], ["C", 0.3333, 0.6667, 0.1814], ["C", 0.3333, 0.1667, 0.1814], ["C", 0.5, 0.5, 0.1814], ["C", 0.6667, 0.8333, 0.1814], ["C", 0.5, 1.0, 0.1814], ["C", 0.6667, 0.3333, 0.1814], ["C", 0.8333, 0.6667, 0.1814], ["C", 0.8333, 0.1667, 0.1814], ["Si", 1.0, 0.5, 0.2234], ["Si", 0.1667, 0.8333, 0.2234], ["Si", 0.0, 0.0, 0.2234], ["Si", 0.1667, 0.3333, 0.2234], ["Si", 0.3333, 0.6667, 0.2234], ["Si", 0.3333, 0.1667, 0.2234], ["Si", 0.5, 0.5, 0.2234], ["Si", 0.6667, 0.8333, 0.2234], ["Si", 0.5, 1.0, 0.2234], ["Si", 0.6667, 0.3333, 0.2234], ["Si", 0.8333, 0.6667, 0.2234], ["Si", 0.8333, 0.1667, 0.2234], ["C", 0.1667, 0.6667, 0.2374], ["C", 0.3333, 0.0, 0.2374], ["C", 0.1667, 0.1667, 0.2374], ["C", 0.3333, 0.5, 0.2374], ["C", 0.5, 0.8333, 0.2374], ["C", 0.5, 0.3333, 0.2374], ["C", 0.6667, 0.6667, 0.2374], ["C", 0.8333, 0.0, 0.2374], ["C", 0.6667, 0.1667, 0.2374], ["C", 0.8333, 0.5, 0.2374], ["C", 0.0, 0.8333, 0.2374], ["C", 0.0, 0.3333, 0.2374], ["H", 0.1667, 0.6667, 0.2611], ["H", 0.3333, 0.0, 0.2611], ["H", 0.1667, 0.1667, 0.2611], ["H", 0.3333, 0.5, 0.2611], ["H", 0.5, 0.8333, 0.2611], ["H", 0.5, 0.3333, 0.2611], ["H", 0.6667, 0.6667, 0.2611], ["H", 0.8333, 0.0, 0.2611], ["H", 0.6667, 0.1667, 0.2611], ["H", 0.8333, 0.5, 0.2611], ["H", 0.0, 0.8333, 0.2611], ["H", 0.0, 0.3333, 0.2611], ["N", 0.8627, 0.702, 0.6458], ["O", 0.2566, 0.8552, 0.7276], ["O", 0.6521, 0.5626, 0.874], ["N", 0.8335, 0.2963, 0.747], ["O", 0.8151, 0.1643, 0.9642], ["O", 0.1246, 0.2538, 0.8718], ["Si", 0.0313, 0.1712, 0.663], ["O", 0.7695, 0.7607, 0.9177], ["N", 0.7366, 0.3444, 0.797], ["N", 0.9904, 0.9724, 0.9609], ["Si", 0.9991, 0.2103, 0.847], ["N", 0.527, 0.1043, 0.8193], ["Si", 0.2253, 0.1864, 0.8827], ["O", 0.6758, 0.739, 0.7602], ["O", 0.0157, 0.8113, 0.6919], ["Si", 0.4806, 0.2891, 0.7278], ["Si", 0.2718, 0.4836, 0.6831], ["O", 0.6428, 0.8085, 0.6436], ["Si", 0.2712, 0.6353, 0.9006], ["Si", 0.7577, 0.8836, 0.8468], ["Si", 0.9481, 0.5025, 0.9211], ["O", 0.7196, 0.6438, 0.7126], ["O", 0.4079, 0.0785, 0.9103], ["O", 0.6976, 0.9972, 0.7771], ["O", 0.0625, 0.8288, 0.8308], ["O", 0.9534, 0.4566, 0.6445], ["O", 0.2702, 0.6611, 0.7571], ["N", 0.8264, 0.445, 0.6927], ["O", 0.858, 0.0534, 0.8526], ["Si", 0.2181, 0.6828, 0.7895], ["O", 0.1515, 0.0832, 0.913], ["N", 0.9392, 0.4621, 0.9587], ["O", 0.364, 0.1929, 0.6441], ["N", 0.1867, 0.8661, 0.9592], ["O", 0.342, 0.5466, 0.9162], ["O", 0.5054, 0.346, 0.8324], ["Si", 0.7331, 0.5996, 0.9059], ["Si", 0.7669, 0.8901, 0.7789], ["Si", 0.54, 0.9926, 0.8486], ["O", 0.6504, 0.3298, 0.6428], ["N", 0.6311, 0.278, 0.9607], ["O", 0.9841, 0.3439, 0.696], ["Si", 0.3123, 0.9224, 0.8921], ["N", 0.5141, 0.1522, 0.7431], ["Si", 0.8649, 0.523, 0.7913], ["O", 0.324, 0.6565, 0.8112], ["O", 0.8182, 0.5912, 0.7634], ["O", 0.9294, 0.3108, 0.8557], ["Si", 0.0846, 0.1306, 0.7846], ["Si", 0.8608, 0.3142, 0.6691], ["O", 0.5374, 0.8798, 0.688], ["Si", 0.8806, 0.7563, 0.828], ["Ta", 0.8432, 0.626, 0.6859], ["Si", 0.4136, 0.672, 0.8412], ["O", 0.0398, 0.5797, 0.793], ["N", 0.2007, 0.0656, 0.8556], ["Si", 0.7903, 0.2887, 0.9488], ["N", 0.875, 0.8233, 0.8629], ["Si", 0.4958, 0.4375, 0.8614], ["O", 0.2333, 0.608, 0.6971], ["N", 0.2966, 0.1556, 0.725], ["Si", 0.554, 0.0334, 0.6762], ["Si", 0.6226, 0.2918, 0.8267], ["O", 0.8864, 0.6016, 0.9076], ["Si", 0.5, 0.7496, 0.6646], ["Si", 0.1765, 0.218, 0.7219], ["Si", 0.6853, 0.6011, 0.7474], ["Ta", 0.4761, 0.2626, 0.9297], ["Si", 0.922, 0.4164, 0.7201], ["N", 0.7788, 0.8238, 0.8131], ["O", 0.657, 0.0947, 0.8739], ["N", 0.5736, 0.8444, 0.8463], ["O", 0.6185, 0.4645, 0.9257], ["O", 0.8255, 0.6809, 0.9661], ["O", 0.1625, 0.8564, 0.6431], ["O", 0.1893, 0.3754, 0.9637], ["N", 0.8851, 0.1815, 0.6479], ["O", 0.6932, 0.8393, 0.9656], ["O", 0.2632, 0.8534, 0.795], ["Si", 0.2058, 0.6815, 0.7259], ["O", 0.4766, 0.967, 0.9651], ["O", 0.1326, 0.8474, 0.8913], ["O", 0.544, 0.4361, 0.7481], ["N", 0.8219, 0.3213, 0.9117], ["O", 0.9403, 0.9867, 0.7719], ["O", 0.0467, 0.1322, 0.6978], ["O", 0.3568, 0.702, 0.6433], ["O", 0.2097, 0.0916, 0.7948], ["O", 0.7077, 0.342, 0.8585], ["O", 0.4481, 0.5964, 0.6807], ["O", 0.1014, 0.5488, 0.9072], ["Ta", 0.6783, 0.1733, 0.7687], ["O", 0.293, 0.6415, 0.866], ["Si", 0.1598, 0.0176, 0.9459], ["O", 0.051, 0.2089, 0.8129], ["Si", 0.3543, 0.0285, 0.7226], ["N", 0.3178, 0.1721, 0.9601], ["O", 0.4179, 0.0418, 0.6895], ["O", 0.8266, 0.5921, 0.8201], ["O", 0.4407, 0.5371, 0.8447], ["N", 0.3628, 0.9293, 0.8567], ["Si", 0.3304, 0.5268, 0.9517], ["Si", 0.5094, 0.3312, 0.6577], ["Si", 0.7841, 0.2649, 0.8758], ["O", 0.2658, 0.3838, 0.7106], ["O", 0.526, 0.3463, 0.6932], ["O", 0.0317, 0.583, 0.731], ["O", 0.4701, 0.5195, 0.9652], ["N", 0.0219, 0.0162, 0.6461], ["N", 0.1831, 0.3502, 0.6527], ["Si", 0.3317, 0.831, 0.9502], ["O", 0.1318, 0.2341, 0.7558], ["N", 0.3206, 0.6733, 0.965], ["Ta", 0.2954, 0.0071, 0.8209], ["O", 0.7025, 0.1772, 0.6835], ["Si", 0.8227, 0.8196, 0.9509], ["Si", 0.0616, 0.8985, 0.8651], ["Si", 0.0259, 0.865, 0.6573], ["N", 0.3435, 0.8093, 0.9135], ["N", 0.3983, 0.3176, 0.8899], ["O", 0.5232, 0.4779, 0.6428], ["O", 0.5185, 0.0075, 0.6415]]}, "structure_after_r2scan": {"lattice_angstrom": [[9.228, 5.328, 0.0], [-9.228, 5.328, 0.0], [0.0, 0.0, 45.081]], "sites_fractional": [["Si", 0.9943, 0.4905, 0.6093], ["Si", 0.1728, 0.8374, 0.6069], ["Si", 0.0072, 0.0042, 0.6073], ["Si", 0.1781, 0.344, 0.6121], ["Si", 0.3404, 0.6738, 0.6074], ["Si", 0.3398, 0.1694, 0.6073], ["Si", 0.5093, 0.498, 0.6069], ["Si", 0.6669, 0.8294, 0.6074], ["Si", 0.5089, 0.003, 0.6058], ["Si", 0.6689, 0.3324, 0.6059], ["Si", 0.8412, 0.6706, 0.6085], ["Si", 0.8483, 0.1675, 0.6098], ["C", 0.1663, 0.6642, 0.5959], ["C", 0.3398, 0.0025, 0.5936], ["C", 0.1733, 0.1738, 0.5952], ["C", 0.3419, 0.5048, 0.5957], ["C", 0.505, 0.8355, 0.5924], ["C", 0.5034, 0.3319, 0.5917], ["C", 0.6729, 0.6668, 0.594], ["C", 0.8362, 0.9976, 0.5948], ["C", 0.6785, 0.1697, 0.5943], ["C", 0.8357, 0.5016, 0.5942], ["C", 0.0055, 0.8366, 0.5932], ["C", 0.0093, 0.3353, 0.5944], ["Si", 0.1658, 0.6654, 0.5528], ["Si", 0.3342, 0.0007, 0.5518], ["Si", 0.1678, 0.1689, 0.5527], ["Si", 0.3339, 0.4999, 0.5528], ["Si", 0.5009, 0.8335, 0.5514], ["Si", 0.5002, 0.3328, 0.5511], ["Si", 0.668, 0.6665, 0.5521], ["Si", 0.8334, 0.9997, 0.5525], ["Si", 0.6697, 0.1674, 0.5522], ["Si", 0.8337, 0.5005, 0.5522], ["Si", 0.0003, 0.8338, 0.5518], ["Si", 0.0021, 0.3337, 0.5527], ["C", 0.1667, 0.5, 0.5382], ["C", 0.3333, 0.8333, 0.5382], ["C", 0.1667, 1.0, 0.5382], ["C", 0.3333, 0.3333, 0.5382], ["C", 0.5, 0.6667, 0.5382], ["C", 0.5, 0.1667, 0.5382], ["C", 0.6667, 0.5, 0.5382], ["C", 0.8333, 0.8333, 0.5382], ["C", 0.6667, 1.0, 0.5382], ["C", 0.8333, 0.3333, 0.5382], ["C", 0.0, 0.6667, 0.5382], ["C", 0.0, 0.1667, 0.5382], ["Si", 0.1667, 0.5, 0.4962], ["Si", 0.3333, 0.8333, 0.4962], ["Si", 0.1667, 1.0, 0.4962], ["Si", 0.3333, 0.3333, 0.4962], ["Si", 0.5, 0.6667, 0.4962], ["Si", 0.5, 0.1667, 0.4962], ["Si", 0.6667, 0.5, 0.4962], ["Si", 0.8333, 0.8333, 0.4962], ["Si", 0.6667, 1.0, 0.4962], ["Si", 0.8333, 0.3333, 0.4962], ["Si", 0.0, 0.6667, 0.4962], ["Si", 0.0, 0.1667, 0.4962], ["C", 0.1667, 0.6667, 0.4822], ["C", 0.3333, 0.0, 0.4822], ["C", 0.1667, 0.1667, 0.4822], ["C", 0.3333, 0.5, 0.4822], ["C", 0.5, 0.8333, 0.4822], ["C", 0.5, 0.3333, 0.4822], ["C", 0.6667, 0.6667, 0.4822], ["C", 0.8333, 0.0, 0.4822], ["C", 0.6667, 0.1667, 0.4822], ["C", 0.8333, 0.5, 0.4822], ["C", 0.0, 0.8333, 0.4822], ["C", 0.0, 0.3333, 0.4822], ["Si", 0.1667, 0.6667, 0.4403], ["Si", 0.3333, 0.0, 0.4403], ["Si", 0.1667, 0.1667, 0.4403], ["Si", 0.3333, 0.5, 0.4403], ["Si", 0.5, 0.8333, 0.4403], ["Si", 0.5, 0.3333, 0.4403], ["Si", 0.6667, 0.6667, 0.4403], ["Si", 0.8333, 0.0, 0.4403], ["Si", 0.6667, 0.1667, 0.4403], ["Si", 0.8333, 0.5, 0.4403], ["Si", 0.0, 0.8333, 0.4403], ["Si", 0.0, 0.3333, 0.4403], ["C", 1.0, 0.5, 0.4265], ["C", 0.1667, 0.8333, 0.4265], ["C", 0.0, 0.0, 0.4265], ["C", 0.1667, 0.3333, 0.4265], ["C", 0.3333, 0.6667, 0.4265], ["C", 0.3333, 0.1667, 0.4265], ["C", 0.5, 0.5, 0.4265], ["C", 0.6667, 0.8333, 0.4265], ["C", 0.5, 1.0, 0.4265], ["C", 0.6667, 0.3333, 0.4265], ["C", 0.8333, 0.6667, 0.4265], ["C", 0.8333, 0.1667, 0.4265], ["Si", 1.0, 0.5, 0.3845], ["Si", 0.1667, 0.8333, 0.3845], ["Si", 0.0, 0.0, 0.3845], ["Si", 0.1667, 0.3333, 0.3845], ["Si", 0.3333, 0.6667, 0.3845], ["Si", 0.3333, 0.1667, 0.3845], ["Si", 0.5, 0.5, 0.3845], ["Si", 0.6667, 0.8333, 0.3845], ["Si", 0.5, 1.0, 0.3845], ["Si", 0.6667, 0.3333, 0.3845], ["Si", 0.8333, 0.6667, 0.3845], ["Si", 0.8333, 0.1667, 0.3845], ["C", 0.1667, 0.6667, 0.3705], ["C", 0.3333, 0.0, 0.3705], ["C", 0.1667, 0.1667, 0.3705], ["C", 0.3333, 0.5, 0.3705], ["C", 0.5, 0.8333, 0.3705], ["C", 0.5, 0.3333, 0.3705], ["C", 0.6667, 0.6667, 0.3705], ["C", 0.8333, 0.0, 0.3705], ["C", 0.6667, 0.1667, 0.3705], ["C", 0.8333, 0.5, 0.3705], ["C", 0.0, 0.8333, 0.3705], ["C", 0.0, 0.3333, 0.3705], ["H", 0.1667, 0.6667, 0.3468], ["H", 0.3333, 0.0, 0.3468], ["H", 0.1667, 0.1667, 0.3468], ["H", 0.3333, 0.5, 0.3468], ["H", 0.5, 0.8333, 0.3468], ["H", 0.5, 0.3333, 0.3468], ["H", 0.6667, 0.6667, 0.3468], ["H", 0.8333, 0.0, 0.3468], ["H", 0.6667, 0.1667, 0.3468], ["H", 0.8333, 0.5, 0.3468], ["H", 0.0, 0.8333, 0.3468], ["H", 0.0, 0.3333, 0.3468], ["Si", 0.985, 0.4924, 0.9962], ["Si", 0.1618, 0.836, 0.9986], ["Si", 0.9932, 0.9941, 0.9995], ["Si", 0.1627, 0.3357, 0.9999], ["Si", 0.3254, 0.6656, 0.0028], ["Si", 0.328, 0.1673, 0.9989], ["Si", 0.4925, 0.5028, 0.0012], ["Si", 0.6642, 0.831, 0.0012], ["Si", 0.4939, 0.9941, 0.0006], ["Si", 0.6519, 0.3203, 0.9983], ["Si", 0.8265, 0.6617, 0.0018], ["Si", 0.8266, 0.1608, 0.0008], ["C", 0.1548, 0.6641, 0.0125], ["C", 0.3297, 0.001, 0.0137], ["C", 0.1603, 0.165, 0.0125], ["C", 0.3265, 0.499, 0.0159], ["C", 0.4973, 0.8307, 0.0149], ["C", 0.4935, 0.3332, 0.0125], ["C", 0.6612, 0.6639, 0.0151], ["C", 0.8305, 0.9982, 0.0142], ["C", 0.6604, 0.161, 0.0144], ["C", 0.8225, 0.4918, 0.0127], ["C", 0.9958, 0.8306, 0.0144], ["C", 0.994, 0.3317, 0.0127], ["Si", 0.163, 0.6658, 0.0552], ["Si", 0.3327, 0.0004, 0.0556], ["Si", 0.1652, 0.166, 0.0553], ["Si", 0.3322, 0.4998, 0.0567], ["Si", 0.5003, 0.8331, 0.0563], ["Si", 0.4993, 0.3331, 0.0554], ["Si", 0.6654, 0.6659, 0.0564], ["Si", 0.8334, 1.0, 0.056], ["Si", 0.6654, 0.1656, 0.0559], ["Si", 0.8315, 0.4979, 0.0552], ["Si", 0.0002, 0.833, 0.0559], ["Si", 0.9993, 0.3337, 0.0552], ["C", 0.1667, 0.5, 0.0697], ["C", 0.3333, 0.8333, 0.0697], ["C", 0.1667, 1.0, 0.0697], ["C", 0.3333, 0.3333, 0.0697], ["C", 0.5, 0.6667, 0.0697], ["C", 0.5, 0.1667, 0.0697], ["C", 0.6667, 0.5, 0.0697], ["C", 0.8333, 0.8333, 0.0697], ["C", 0.6667, 1.0, 0.0697], ["C", 0.8333, 0.3333, 0.0697], ["C", 0.0, 0.6667, 0.0697], ["C", 0.0, 0.1667, 0.0697], ["Si", 0.1667, 0.5, 0.1117], ["Si", 0.3333, 0.8333, 0.1117], ["Si", 0.1667, 1.0, 0.1117], ["Si", 0.3333, 0.3333, 0.1117], ["Si", 0.5, 0.6667, 0.1117], ["Si", 0.5, 0.1667, 0.1117], ["Si", 0.6667, 0.5, 0.1117], ["Si", 0.8333, 0.8333, 0.1117], ["Si", 0.6667, 1.0, 0.1117], ["Si", 0.8333, 0.3333, 0.1117], ["Si", 0.0, 0.6667, 0.1117], ["Si", 0.0, 0.1667, 0.1117], ["C", 0.1667, 0.6667, 0.1257], ["C", 0.3333, 0.0, 0.1257], ["C", 0.1667, 0.1667, 0.1257], ["C", 0.3333, 0.5, 0.1257], ["C", 0.5, 0.8333, 0.1257], ["C", 0.5, 0.3333, 0.1257], ["C", 0.6667, 0.6667, 0.1257], ["C", 0.8333, 0.0, 0.1257], ["C", 0.6667, 0.1667, 0.1257], ["C", 0.8333, 0.5, 0.1257], ["C", 0.0, 0.8333, 0.1257], ["C", 0.0, 0.3333, 0.1257], ["Si", 0.1667, 0.6667, 0.1676], ["Si", 0.3333, 0.0, 0.1676], ["Si", 0.1667, 0.1667, 0.1676], ["Si", 0.3333, 0.5, 0.1676], ["Si", 0.5, 0.8333, 0.1676], ["Si", 0.5, 0.3333, 0.1676], ["Si", 0.6667, 0.6667, 0.1676], ["Si", 0.8333, 0.0, 0.1676], ["Si", 0.6667, 0.1667, 0.1676], ["Si", 0.8333, 0.5, 0.1676], ["Si", 0.0, 0.8333, 0.1676], ["Si", 0.0, 0.3333, 0.1676], ["C", 1.0, 0.5, 0.1814], ["C", 0.1667, 0.8333, 0.1814], ["C", 0.0, 0.0, 0.1814], ["C", 0.1667, 0.3333, 0.1814], ["C", 0.3333, 0.6667, 0.1814], ["C", 0.3333, 0.1667, 0.1814], ["C", 0.5, 0.5, 0.1814], ["C", 0.6667, 0.8333, 0.1814], ["C", 0.5, 1.0, 0.1814], ["C", 0.6667, 0.3333, 0.1814], ["C", 0.8333, 0.6667, 0.1814], ["C", 0.8333, 0.1667, 0.1814], ["Si", 1.0, 0.5, 0.2234], ["Si", 0.1667, 0.8333, 0.2234], ["Si", 0.0, 0.0, 0.2234], ["Si", 0.1667, 0.3333, 0.2234], ["Si", 0.3333, 0.6667, 0.2234], ["Si", 0.3333, 0.1667, 0.2234], ["Si", 0.5, 0.5, 0.2234], ["Si", 0.6667, 0.8333, 0.2234], ["Si", 0.5, 1.0, 0.2234], ["Si", 0.6667, 0.3333, 0.2234], ["Si", 0.8333, 0.6667, 0.2234], ["Si", 0.8333, 0.1667, 0.2234], ["C", 0.1667, 0.6667, 0.2374], ["C", 0.3333, 0.0, 0.2374], ["C", 0.1667, 0.1667, 0.2374], ["C", 0.3333, 0.5, 0.2374], ["C", 0.5, 0.8333, 0.2374], ["C", 0.5, 0.3333, 0.2374], ["C", 0.6667, 0.6667, 0.2374], ["C", 0.8333, 0.0, 0.2374], ["C", 0.6667, 0.1667, 0.2374], ["C", 0.8333, 0.5, 0.2374], ["C", 0.0, 0.8333, 0.2374], ["C", 0.0, 0.3333, 0.2374], ["H", 0.1667, 0.6667, 0.2611], ["H", 0.3333, 0.0, 0.2611], ["H", 0.1667, 0.1667, 0.2611], ["H", 0.3333, 0.5, 0.2611], ["H", 0.5, 0.8333, 0.2611], ["H", 0.5, 0.3333, 0.2611], ["H", 0.6667, 0.6667, 0.2611], ["H", 0.8333, 0.0, 0.2611], ["H", 0.6667, 0.1667, 0.2611], ["H", 0.8333, 0.5, 0.2611], ["H", 0.0, 0.8333, 0.2611], ["H", 0.0, 0.3333, 0.2611], ["N", 0.8713, 0.6975, 0.647], ["O", 0.2639, 0.8487, 0.7285], ["O", 0.6492, 0.5498, 0.8735], ["N", 0.8403, 0.2923, 0.7473], ["O", 0.8143, 0.1587, 0.9643], ["O", 0.1196, 0.238, 0.8718], ["Si", 0.0332, 0.1671, 0.6631], ["O", 0.7656, 0.7504, 0.9175], ["N", 0.733, 0.33, 0.7968], ["N", 0.9885, 0.9661, 0.9605], ["Si", 0.9967, 0.1969, 0.8466], ["N", 0.5254, 0.0882, 0.8189], ["Si", 0.2221, 0.1723, 0.8823], ["O", 0.6817, 0.7331, 0.7584], ["O", 0.0327, 0.8181, 0.6921], ["Si", 0.4839, 0.283, 0.7273], ["Si", 0.2735, 0.4754, 0.6832], ["O", 0.6424, 0.8032, 0.6434], ["Si", 0.2677, 0.6236, 0.9004], ["Si", 0.7546, 0.8692, 0.8461], ["Si", 0.945, 0.4927, 0.9207], ["O", 0.7358, 0.6371, 0.712], ["O", 0.4037, 0.0664, 0.9103], ["O", 0.7037, 0.9892, 0.7766], ["O", 0.0588, 0.8121, 0.831], ["O", 0.9525, 0.4518, 0.6445], ["O", 0.2544, 0.6399, 0.7569], ["N", 0.8193, 0.4289, 0.6922], ["O", 0.854, 0.04, 0.8504], ["Si", 0.2114, 0.6664, 0.7899], ["O", 0.1497, 0.0705, 0.9126], ["N", 0.9365, 0.4545, 0.9582], ["O", 0.364, 0.1903, 0.6437], ["N", 0.186, 0.8605, 0.9589], ["O", 0.3365, 0.5344, 0.9164], ["O", 0.5015, 0.3292, 0.8322], ["Si", 0.7281, 0.5887, 0.9058], ["Si", 0.7707, 0.8796, 0.7786], ["Si", 0.5375, 0.9776, 0.8483], ["O", 0.649, 0.3237, 0.6425], ["N", 0.6281, 0.2701, 0.9605], ["O", 0.9857, 0.3375, 0.6957], ["Si", 0.3096, 0.9104, 0.8918], ["N", 0.5204, 0.1475, 0.7423], ["Si", 0.8604, 0.5084, 0.7917], ["O", 0.3188, 0.6394, 0.8108], ["O", 0.8197, 0.581, 0.7638], ["O", 0.926, 0.2964, 0.8554], ["Si", 0.088, 0.121, 0.7847], ["Si", 0.8603, 0.3065, 0.6688], ["O", 0.5366, 0.8718, 0.6879], ["Si", 0.8771, 0.7413, 0.828], ["Ta", 0.8662, 0.6231, 0.6869], ["Si", 0.4108, 0.6568, 0.8407], ["O", 0.0342, 0.5629, 0.7931], ["N", 0.1962, 0.05, 0.8553], ["Si", 0.7873, 0.2804, 0.9486], ["N", 0.872, 0.8112, 0.8626], ["Si", 0.4935, 0.4239, 0.8608], ["O", 0.2335, 0.5988, 0.6974], ["N", 0.3001, 0.1482, 0.7253], ["Si", 0.5528, 0.0244, 0.6759], ["Si", 0.6187, 0.2749, 0.8265], ["O", 0.8808, 0.5892, 0.9069], ["Si", 0.5002, 0.7423, 0.6645], ["Si", 0.1795, 0.2102, 0.722], ["Si", 0.6914, 0.594, 0.7466], ["Ta", 0.4728, 0.2523, 0.9295], ["Si", 0.92, 0.4078, 0.7192], ["N", 0.7751, 0.8072, 0.8125], ["O", 0.655, 0.0798, 0.8736], ["N", 0.5703, 0.8291, 0.8456], ["O", 0.612, 0.4553, 0.9258], ["O", 0.8239, 0.6755, 0.9659], ["O", 0.1671, 0.8567, 0.6428], ["O", 0.1876, 0.3693, 0.9639], ["N", 0.888, 0.1779, 0.6475], ["O", 0.6925, 0.8343, 0.9653], ["O", 0.2589, 0.8376, 0.7953], ["Si", 0.2042, 0.6743, 0.7255], ["O", 0.4739, 0.9601, 0.9647], ["O", 0.1298, 0.834, 0.8912], ["O", 0.5481, 0.4311, 0.7471], ["N", 0.8191, 0.3103, 0.9114], ["O", 0.9452, 0.9744, 0.7725], ["O", 0.0499, 0.1267, 0.6978], ["O", 0.3572, 0.6957, 0.6433], ["O", 0.2137, 0.0819, 0.7947], ["O", 0.7044, 0.3267, 0.8581], ["O", 0.4491, 0.59, 0.6808], ["O", 0.0966, 0.5389, 0.9058], ["Ta", 0.6829, 0.1644, 0.7679], ["O", 0.2925, 0.6288, 0.8658], ["Si", 0.1577, 0.0091, 0.9459], ["O", 0.054, 0.1995, 0.8128], ["Si", 0.358, 0.0221, 0.7226], ["N", 0.3156, 0.1655, 0.9597], ["O", 0.4166, 0.0323, 0.6892], ["O", 0.8224, 0.5763, 0.8206], ["O", 0.4372, 0.5211, 0.8437], ["N", 0.3613, 0.9171, 0.8567], ["Si", 0.3283, 0.52, 0.9519], ["Si", 0.5099, 0.3281, 0.6573], ["Si", 0.7811, 0.2507, 0.8756], ["O", 0.2691, 0.3762, 0.7108], ["O", 0.5228, 0.3384, 0.6927], ["O", 0.0254, 0.5854, 0.7266], ["O", 0.4693, 0.5156, 0.9653], ["N", 0.0233, 0.013, 0.646], ["N", 0.1844, 0.3456, 0.6527], ["Si", 0.3298, 0.8233, 0.9499], ["O", 0.1334, 0.2239, 0.7559], ["N", 0.3184, 0.6666, 0.9648], ["Ta", 0.2931, 0.9933, 0.8209], ["O", 0.7032, 0.1658, 0.6828], ["Si", 0.8206, 0.8131, 0.9505], ["Si", 0.0575, 0.8836, 0.8651], ["Si", 0.0323, 0.8655, 0.6576], ["N", 0.3409, 0.7977, 0.9132], ["N", 0.3959, 0.3041, 0.8892], ["O", 0.524, 0.4746, 0.6425], ["O", 0.5182, 0.0008, 0.6412]]}, "definitions": "The barrier for holes is the channel's valence edge less the insulator's, and that for electrons is the insulator's conduction edge less the channel's. By our own rule, the glass's valence edge passes over one filled level for every 20 anions, which in oxides usually puts it 0.2 to 0.7 eV under the highest, and with nitrogen can put it further. Its conduction edge passes over up to as many empty levels that are spread over fewer than ten atoms.", "run_times": ["r²SCAN and HSE06 on the channel's crystal (8 atoms): 8 s on 16 vCPUs (Intel Xeon).", "melt, quench and vibrations of the glass with PET-MAD, 6 runs (114 atoms): 1,003 to 2,229 s each on 4 vCPUs (AMD EPYC, Intel Xeon).", "r²SCAN relaxation of the glass in the DFT code, 6 runs (114 atoms): 125 to 352 s each on 16 vCPUs (AMD EPYC).", "levels of the glass in the DFT code, once with HSE06 and twice with dielectric-dependent PBE0, 6 runs (114 atoms): 180 to 346 s each on 16 vCPUs (AMD EPYC, Intel Xeon).", "melt and quench of the insulator on the channel with PET-MAD, 10 runs (290 atoms): 556 to 3,292 s each on 16 vCPUs (AMD EPYC, Intel Xeon).", "r²SCAN relaxation of the stack in the DFT code, 10 runs (386 atoms): 149 to 502 s each on 16 vCPUs (AMD EPYC, Intel Xeon)."]}